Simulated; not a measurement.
{"material": "amorphous Hf₆₄Al₃₆ oxide", "nominal_atomic_percent": {"Al": 12.77, "Hf": 22.7, "O": 64.54}, "how_its_cells_were_made": "The learned potential PET-MAD-S 1.6 cooled 6 melts of about 100 atoms (starting temperature 4200 to 4500 K) at 91 to 98 K/ps, with its pressure corrected to DFT's, to 45% of their starting temperature, and then to 300 K in a few ps. VASP, in r²SCAN+rVV10 without spin, then relaxed each glass's atoms and volume at 0 K. Springs kept the hot anions from pairing. So fast a quench leaves more disorder than a real glass has, and the composition may really crystallise or unmix.", "cell": "Number 5 of 6. One cell's values scatter about the glass's.", "atoms_in_the_cell": {"Al": 14, "Hf": 23, "O": 67}, "structure": {"method": "A learned potential's quench, last relaxed in r²SCAN+rVV10 by our DFT code.", "cubic_cell_side_angstrom": 10.607, "positions_angstrom": {"Al": [[1.36, 3.4, 3.87], [4.09, 5.27, 1.22], [10.02, 2.91, 5.99], [0.58, 5.15, 1.48], [10.19, 8.35, 2.76], [4.84, 6.99, 9.27], [6.86, 2.37, 5.47], [9.81, 4.99, 7.59], [7.14, 4.12, 2.74], [9.57, 5.73, 4.4], [7.09, 5.13, 5.66], [2.29, 7.64, 1.41], [3.98, 4.41, 5.31], [1.76, 6.38, 4.18]], "Hf": [[0.23, 8.01, 6.73], [9.97, 2.1, 1.57], [6.24, 10.42, 7.63], [2.2, 10.59, 7.94], [6.75, 0.58, 2.76], [2.0, 3.25, 7.59], [4.48, 10.02, 0.33], [9.84, 1.21, 8.53], [3.92, 0.89, 5.23], [2.3, 2.45, 0.06], [9.81, 0.39, 4.73], [5.21, 4.04, 8.6], [3.94, 8.13, 6.68], [8.4, 4.63, 10.43], [9.83, 8.83, 9.95], [4.95, 6.98, 3.83], [7.1, 7.9, 1.06], [7.67, 8.41, 4.9], [4.51, 2.59, 2.57], [1.69, 6.18, 9.44], [2.06, 0.21, 2.6], [7.34, 1.45, 10.33], [7.47, 7.36, 8.03]], "O": [[3.79, 2.71, 9.09], [4.15, 10.13, 6.88], [5.14, 7.99, 0.1], [8.35, 0.98, 1.62], [6.57, 3.72, 6.59], [5.93, 5.97, 8.22], [9.25, 2.56, 10.16], [3.62, 4.38, 7.02], [4.81, 0.61, 3.37], [3.51, 1.1, 1.13], [3.86, 6.82, 2.16], [0.28, 9.94, 8.42], [7.84, 5.06, 4.03], [8.53, 3.74, 1.71], [9.75, 9.14, 5.56], [5.5, 8.34, 5.26], [1.34, 1.65, 8.92], [2.14, 5.86, 0.89], [6.76, 3.38, 9.7], [3.18, 7.22, 4.95], [0.41, 6.63, 5.28], [2.01, 8.8, 6.89], [9.19, 8.39, 1.31], [2.68, 4.82, 4.1], [5.43, 4.62, 2.41], [1.15, 7.96, 10.49], [1.8, 4.2, 9.41], [9.06, 0.04, 10.02], [5.52, 8.35, 8.1], [1.14, 7.42, 2.76], [9.12, 7.37, 3.77], [3.46, 3.64, 1.23], [7.77, 8.29, 9.8], [2.96, 9.26, 1.64], [7.79, 1.15, 8.15], [9.34, 4.66, 5.9], [5.95, 0.96, 5.97], [3.21, 10.0, 9.44], [2.48, 10.34, 4.5], [10.56, 2.1, 3.6], [4.46, 2.85, 4.76], [5.82, 0.27, 9.58], [6.3, 9.81, 1.41], [7.54, 9.15, 6.87], [6.7, 2.58, 3.64], [0.26, 4.97, 3.29], [8.59, 2.04, 5.37], [9.53, 7.81, 8.2], [0.93, 0.99, 0.97], [2.54, 2.14, 3.31], [0.88, 3.46, 1.27], [10.19, 5.6, 0.12], [3.26, 7.04, 8.41], [7.95, 10.28, 4.12], [0.12, 10.01, 3.1], [2.76, 1.59, 6.75], [7.77, 6.7, 6.08], [7.24, 5.94, 0.75], [0.63, 6.01, 7.77], [6.0, 1.91, 1.27], [10.55, 1.1, 6.48], [8.46, 5.46, 8.55], [5.37, 5.51, 5.11], [6.65, 7.74, 3.12], [1.1, 3.43, 5.64], [4.47, 5.39, 10.1], [10.27, 3.28, 7.78]]}}, "density": {"method": "The volume that VASP's r²SCAN+rVV10 gave after the learned potential's quench.", "known_error": "It was 4% from the measured density (root mean square) in 45 oxide glasses and dense films.", "g_per_cm3": 7.73}, "thermal_conductivity": {"method": "Calculated by the harmonic theory of Allen and Feldman, in r²SCAN+rVV10 without spin, by our plane-wave PAW DFT code. That relaxed the cell's atoms again at its volume, to 0.003 eV/Å, and found its force constants by perturbation theory, at 500 eV and Γ. They were interpolated to 4×4×4 wavevectors, with the long-ranged forces of the Born charges. A mode's diffusivity sums its couplings to the others by the heat flux, and we gave that sum's delta function a Gaussian's standard deviation of 1.2 meV, which is four spacings of the lower half of the modes. The modes have Bose–Einstein statistics, and the structure is frozen at every temperature. Anharmonicity, the long free paths of sound waves, any electrons' heat and a film's interfaces are left out.", "known_error": "It usually reads low, and it failed its check on films. For about 55 bulk oxide glasses at room temperature, it gave a median 0.8 of the measured value, and 0.65 to 1.1 for eight in ten. About a quarter of those were measured as diffusivities, which we multiplied by our own heat capacities. For 19 oxide and nitride films the median was 0.8 too, but that range was 0.5 to 1.6, and it predicted the changes between one laboratory's films no better than assuming none. In–Zn and In–Ga–Zn oxides read 0.45 to 0.75, and no oxide of Hf or Zr could be checked. Other temperatures are nearly unchecked, and the cold values can be much lower still, as Si₃N₄'s was at 100 K.", "at_300_k_w_per_m_k": 0.929, "along_x_y_and_z_at_300_k_w_per_m_k": [0.967, 0.898, 0.922], "by_temperature_w_per_m_k": {"100 K": 0.408, "150 K": 0.592, "200 K": 0.738, "250 K": 0.848, "300 K": 0.929, "400 K": 1.03, "500 K": 1.09, "600 K": 1.13}}, "dielectric_response": {"method": "Perturbation theory in r²SCAN+rVV10 by our DFT code, on a shifted 2×2×2 mesh, with the ions' part from the harmonic modes at Γ. One soft mode can dominate that part in a cell.", "known_error": "These weren't themselves checked against measurements. In 356 oxide cells both constants were a median 2% above those of a method in VASP, whose static constant erred by about 25% against measured oxides. That one was 1.6 to 1.8 times too high for five of nine films with much La or Zr, and only 0.4 to 0.6 of the four highest measured constants, those of Nb₂O₅, SrTa₂O₆, LaLuO₃ and a bismuth borate.", "electronic_dielectric_constant": 3.95, "static_dielectric_constant": 17.2, "mean_born_charges_e": {"Al": 3.02, "Hf": 4.91, "O": -2.32}}, "run_times": ["r²SCAN+rVV10 relaxation, perturbation theory with a field and Allen–Feldman sums in our DFT code (104 atoms): 709 s on 16 vCPUs (AMD EPYC)."]}